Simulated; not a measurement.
{"material": "YB₁₂ on AlN(10-10)", "family": "contacts to nitride semiconductors", "design": {"semiconductor": "AlN", "face": "(10-10)", "contact": "YB12"}, "name": "YB₁₂ on AlN(10-10)", "semiconductor": "AlN", "semiconductor_face": "(10-10)", "contact": "YB12", "contact_structure": "relaxed from COD 2310102", "contact_space_group": "Fm-3m", "spin": "none, so any magnetic order is left out", "terminating_element": null, "segregated_element": null, "method": "Periodic cells of alternating semiconductor and contact, each with two interfaces and its own orientation of the contact, which takes the strain. The learned potential PET-MAD chose each cell's endings and arrangement. Our DFT code then relaxed all but the semiconductor's middle in r²SCAN (PAW, 480 eV). A barrier joins r²SCAN's Fermi level to the bulk's HSE06 band edges through the electrostatic potential in that middle, with spin–orbit coupling in the valence edge. It and the interface energy are means of the cell's two interfaces. The interface energy is against the bulk semiconductor and the strained contact, whose strain energy is the learned potential's, at the chemical potentials given, which are in the middle of any range that is left free, and against the pure element for any added atoms. That with no reservoir has each cell at the potentials that favour it least, of those that the two crystals allow. A relaxation has settled once its forces are under 0.12 eV/Å and the next step promises under 0.03 eV, or once they are under 0.35 eV/Å and two steps have gained under 0.03 eV.", "check_against_measurements": {"summary": "This method failed its comparison with measurements on such contacts. Against published electron barriers of 13 contacts on GaN and AlN, it was 1.16 eV off (root mean square), though studies of n-type and p-type layers differ by more than that among themselves. Within one study, the difference between two contacts was 1.00 eV off, which is worse than the 0.42 eV of predicting none. AlGaN₂, BN, most compounds and interface energies are unchecked. That comparison came before the search was made to favour stoichiometric faces, and a rerun of most of its cases was still worse than predicting none. The calculated gaps of GaN and AlN are 3.15 and 5.61 eV, against a measured 3.43 (Liu et al., MRS Proceedings) and 6.02 (Physical Review B 82, 075208, 2010). So these values are this method's, and aren't known to be a real contact's.", "properties": {}}, "notes": ["with one cell, the barrier is that of the arrangement found, and another search could give a different one", "every interface is clean and at 0 K; the search lets the outer 3 to 4 Å of each crystal mix, which for a reactive metal can take up most or all of the contact, as that may be only 11 Å thick", "the search is short and can miss the lowest arrangement, and the barriers have no image lowering or band bending", "the k-mesh is shifted to leave out the zone's centre, so states at a band's very edge aren't sampled; a negative barrier means that the Fermi level lies in the band, and its size is rough", "VASP supplied the band edges' small steps from the k-mesh to the true extrema, and the spin–orbit shift", "in choosing the cells, any more or less N than a stoichiometric face has was priced at whichever end of the semiconductor's range of chemical potentials favours it least"], "electron_barrier_eV": 2.2, "hole_barrier_eV": 3.41, "hse06_band_gap_eV": 5.61, "interface_energy_J_per_m2": 2.74, "interface_energy_with_no_reservoir_J_per_m2": 2.81, "values_are": "means over the cells", "cells_without_a_result": 0, "barrier_standard_error_eV": 0.27, "barrier_standard_error_is": "from the 0.27 eV by which such a contact's cells usually scatter", "chemical_potentials_against_the_elements_eV": {"Al": -1.63, "N": -1.63, "Y": -1.74, "B": -0.14}, "cells": [{"contact_face": "(111)", "contact_strains_percent": [1.6, -6.1], "area_angstrom2": 46.3, "formula": "Al54B75N54Y6", "electron_barrier_eV": 2.2, "hole_barrier_eV": 3.41, "interface_energy_J_per_m2": 2.74, "rough_electron_barriers_at_the_semiconductors_upper_and_lower_faces_from_the_field_in_its_middle_eV": [2.29, 2.11], "k_mesh": [6, 4, 1], "largest_force_eV_per_angstrom": 0.112, "relaxation_settled": true, "thickest_mixed_layer_angstrom": 0.0, "contact_atoms": 81, "contact_atoms_over_3.6_angstrom_from_the_semiconductors": 53, "structure_from_the_learned_potential": {"lattice_angstrom": [[0.0, 4.974, 0.0], [-9.318, 0.0, 0.0], [-4.346, 2.298, 38.145]], "species": ["B", "B", "B", "B", "B", "B", "B", "B", "B", "B", "B", "B", "B", "B", "B", "B", "B", "B", "Y", "Y", "B", "B", "B", "B", "B", "B", "N", "N", "N", "Al", "Al", "Al", "Al", "Al", "N", "N", "Al", "N", "N", "N", "Al", "N", "Al", "Al", "N", "Al", "N", "Al", "N", "Al", "Al", "N", "Al", "N", "Al", "N", "Al", "N", "Al", "N", "Al", "N", "Al", "N", "Al", "N", "Al", "N", "Al", "N", "Al", "N", "Al", "N", "Al", "N", "Al", "N", "Al", "N", "Al", "N", "Al", "N", "Al", "N", "Al", "N", "Al", "N", "Al", "N", "Al", "N", "Al", "N", "Al", "N", "Al", "N", "Al", "N", "Al", "N", "Al", "N", "Al", "N", "Al", "N", "Al", "Al", "Al", "N", "N", "N", "N", "N", "Al", "Al", "N", "Al", "Al", "Al", "N", "Al", "N", "N", "N", "N", "Al", "N", "Al", "Al", "B", "B", "B", "B", "B", "B", "B", "B", "B", "B", "B", "B", "B", "B", "B", "B", "B", "B", "B", "B", "B", "Y", "Y", "B", "B", "B", "B", "B", "B", "B", "B", "B", "B", "B", "B", "B", "B", "B", "B", "B", "B", "B", "B", "B", "B", "B", "B", "Y", "Y", "B", "B", "B", "B", "B", "B"], "cartesian_positions_angstrom": [[-7.676, 0.59, -15.845], [-1.584, 0.59, -15.783], [-4.636, 0.683, -15.843], [-3.089, 4.788, -15.761], [-1.52, 2.304, -15.852], [-6.175, 4.769, -15.824], [-9.293, 3.198, -15.731], [-6.231, 3.06, -15.717], [-3.045, 3.079, -15.796], [-4.629, 2.33, -15.778], [-9.309, 4.858, -15.713], [-7.741, 2.289, -15.63], [-0.869, 1.388, -14.394], [-4.18, 4.886, -14.361], [-8.506, 0.789, -14.35], [-5.645, 3.885, -14.276], [-4.01, 3.178, -14.273], [-8.83, 2.474, -14.195], [-1.595, 3.942, -13.74], [-6.082, 1.484, -13.636], [-2.13, 1.381, -13.324], [-3.563, 0.753, -13.082], [-8.029, 4.919, -12.954], [-6.673, 3.844, -12.785], [-3.411, 2.421, -12.804], [-8.587, 3.34, -12.71], [-3.122, 3.078, -11.358], [-6.258, 3.133, -11.335], [-9.23, 3.057, -11.279], [-3.166, 4.995, -11.197], [-9.214, 4.979, -11.145], [-6.295, 4.989, -10.988], [-1.528, 2.469, -10.425], [-4.67, 2.511, -10.399], [-1.537, 0.57, -10.387], [-4.702, 0.621, -10.272], [-7.755, 2.485, -10.272], [-7.777, 0.628, -10.134], [-1.546, 3.067, -8.627], [-4.668, 3.088, -8.594], [-1.548, 4.971, -8.539], [-7.757, 3.09, -8.509], [-4.665, 4.983, -8.472], [-7.772, 4.974, -8.388], [-3.094, 0.594, -7.649], [-3.101, 2.496, -7.666], [-0.032, 0.596, -7.604], [-0.014, 2.491, -7.628], [-6.2, 0.602, -7.583], [-6.198, 2.496, -7.611], [-6.207, 0.01, -5.793], [-6.208, 3.09, -5.835], [-3.102, 0.015, -5.828], [-3.104, 3.085, -5.871], [-0.01, 0.01, -5.804], [-0.005, 3.087, -5.847], [-7.765, 2.501, -4.931], [-7.765, 0.602, -4.931], [-4.659, 2.501, -4.931], [-4.659, 0.602, -4.931], [-1.553, 2.501, -4.931], [-1.553, 0.602, -4.931], [-4.659, 0.014, -3.138], [-4.659, 3.089, -3.138], [-1.553, 0.014, -3.138], [-1.553, 3.089, -3.138], [-7.765, 0.014, -3.138], [-7.765, 3.089, -3.138], [-6.212, 2.501, -2.242], [-6.212, 0.602, -2.242], [-3.106, 2.501, -2.242], [-3.106, 0.602, -2.242], [0.0, 2.501, -2.242], [0.0, 0.602, -2.242], [-3.106, 0.014, -0.448], [-3.106, 3.089, -0.448], [0.0, 0.014, -0.448], [0.0, 3.089, -0.448], [-6.212, 0.014, -0.448], [-6.212, 3.089, -0.448], [-4.659, 2.501, 0.448], [-4.659, 0.602, 0.448], [-1.553, 2.501, 0.448], [-1.553, 0.602, 0.448], [-7.765, 2.501, 0.448], [-7.765, 0.602, 0.448], [-1.553, 0.014, 2.242], [-1.553, 3.089, 2.242], [-7.765, 0.014, 2.242], [-7.765, 3.089, 2.242], [-4.659, 0.014, 2.242], [-4.659, 3.089, 2.242], [-3.106, 2.501, 3.138], [-3.106, 0.602, 3.138], [0.0, 2.501, 3.138], [0.0, 0.602, 3.138], [-6.212, 2.501, 3.138], [-6.212, 0.602, 3.138], [0.0, 0.014, 4.931], [0.0, 3.089, 4.931], [-6.212, 0.014, 4.931], [-6.212, 3.089, 4.931], [-3.106, 0.014, 4.931], [-3.106, 3.089, 4.931], [-1.55, 2.502, 5.821], [-1.548, 0.606, 5.821], [-7.762, 2.501, 5.829], [-7.762, 0.601, 5.846], [-4.664, 2.502, 5.823], [-4.667, 0.605, 5.828], [-1.54, 4.986, 7.585], [-4.68, 4.984, 7.597], [-7.755, 4.981, 7.624], [-7.758, 3.083, 7.648], [-1.543, 3.088, 7.644], [-4.677, 3.087, 7.643], [-3.11, 0.607, 8.431], [-9.312, 0.595, 8.518], [-3.113, 2.491, 8.492], [-9.304, 2.49, 8.527], [-6.212, 0.59, 8.573], [-6.219, 2.491, 8.548], [-3.109, 4.975, 10.159], [-0.02, 4.966, 10.275], [-3.129, 3.112, 10.323], [-6.182, 4.967, 10.35], [-9.276, 3.083, 10.375], [-6.236, 3.077, 10.405], [-1.591, 0.662, 11.017], [-4.586, 0.631, 11.112], [-1.557, 2.565, 11.182], [-7.791, 0.561, 11.218], [-4.667, 2.524, 11.261], [-7.755, 2.496, 11.405], [-2.097, 0.805, 12.399], [-3.945, 0.748, 12.466], [-7.966, 5.02, 12.53], [-1.411, 2.194, 13.428], [-2.951, 4.625, 13.439], [-2.964, 2.896, 13.445], [-9.183, 3.013, 13.483], [-6.088, 2.871, 13.489], [-4.564, 2.08, 13.554], [-9.197, 4.672, 13.679], [-7.646, 2.231, 13.706], [-6.122, 4.523, 13.905], [-1.378, 0.482, 13.87], [-4.604, 0.396, 13.931], [-7.573, 0.566, 13.99], [-2.282, 2.051, 14.997], [-8.579, 3.814, 15.094], [-6.894, 3.104, 15.105], [-2.582, 0.338, 15.097], [-4.002, 1.395, 15.183], [-7.072, 4.752, 15.349], [-4.467, 3.804, 15.927], [-9.08, 1.324, 15.87], [-6.446, 2.269, 16.546], [-1.984, 4.559, 16.532], [-6.576, 0.572, 16.706], [-1.825, 2.857, 16.468], [-4.946, 1.365, 16.642], [-0.32, 3.822, 16.554], [-7.524, 2.114, 17.932], [-2.874, 4.661, 18.055], [-7.553, 0.412, 18.128], [-2.863, 2.943, 17.964], [-5.967, 3.003, 18.07], [-1.287, 0.451, 17.941], [-5.952, 4.658, 18.104], [-1.303, 2.102, 17.984], [-4.368, 0.46, 18.047], [-9.042, 2.888, 17.96], [-4.385, 2.177, 18.104], [-9.05, 4.589, 18.099], [-6.956, 1.323, 19.494], [-2.31, 3.765, 19.468], [-5.34, 0.529, 19.52], [-0.7, 2.963, 19.432], [-5.419, 2.238, 19.542], [-0.816, 4.683, 19.496], [-2.804, 1.306, 20.208], [-7.483, 3.794, 20.203], [-4.788, 4.736, 20.906], [-0.185, 2.202, 20.845], [-4.923, 3.02, 20.938], [-0.313, 0.5, 20.922], [-3.303, 3.778, 20.917], [-7.989, 1.282, 20.921]]}, "structure_relaxed_in_r2scan": {"lattice_angstrom": [[0.0, 4.974, 0.0], [-9.318, 0.0, 0.0], [-4.343, 2.156, 38.185]], "species": ["B", "B", "B", "B", "B", "B", "B", "B", "B", "B", "B", "B", "B", "B", "B", "B", "B", "B", "Y", "Y", "B", "B", "B", "B", "B", "B", "N", "N", "N", "Al", "Al", "Al", "Al", "Al", "N", "N", "Al", "N", "N", "N", "Al", "N", "Al", "Al", "N", "Al", "N", "Al", "N", "Al", "Al", "N", "Al", "N", "Al", "N", "Al", "N", "Al", "N", "Al", "N", "Al", "N", "Al", "N", "Al", "N", "Al", "N", "Al", "N", "Al", "N", "Al", "N", "Al", "N", "Al", "N", "Al", "N", "Al", "N", "Al", "N", "Al", "N", "Al", "N", "Al", "N", "Al", "N", "Al", "N", "Al", "N", "Al", "N", "Al", "N", "Al", "N", "Al", "N", "Al", "N", "Al", "N", "Al", "Al", "Al", "N", "N", "N", "N", "N", "Al", "Al", "N", "Al", "Al", "Al", "N", "Al", "N", "N", "N", "N", "Al", "N", "Al", "Al", "B", "B", "B", "B", "B", "B", "B", "B", "B", "B", "B", "B", "B", "B", "B", "B", "B", "B", "B", "B", "B", "Y", "Y", "B", "B", "B", "B", "B", "B", "B", "B", "B", "B", "B", "B", "B", "B", "B", "B", "B", "B", "B", "B", "B", "B", "B", "B", "Y", "Y", "B", "B", "B", "B", "B", "B"], "cartesian_positions_angstrom": [[-7.678, 0.607, -15.897], [-1.568, 0.641, -15.85], [-4.633, 0.719, -15.859], [-3.084, 4.824, -15.799], [-1.524, 2.361, -15.881], [-6.175, 4.799, -15.864], [-9.301, 3.22, -15.77], [-6.214, 3.088, -15.756], [-3.052, 3.122, -15.826], [-4.629, 2.352, -15.804], [-9.313, 4.874, -15.765], [-7.726, 2.306, -15.676], [-0.858, 1.463, -14.454], [-4.153, 4.927, -14.381], [-8.513, 0.787, -14.402], [-5.651, 3.944, -14.312], [-4.024, 3.219, -14.299], [-8.774, 2.487, -14.242], [-1.568, 4.014, -13.757], [-6.108, 1.514, -13.686], [-2.143, 1.477, -13.436], [-3.534, 0.776, -13.071], [-8.082, 4.984, -12.951], [-6.708, 3.871, -12.848], [-3.398, 2.47, -12.87], [-8.525, 3.334, -12.796], [-3.12, 3.084, -11.361], [-6.254, 3.131, -11.338], [-9.224, 3.082, -11.325], [-3.188, 4.989, -11.207], [-9.21, 5.024, -11.153], [-6.302, 5.002, -11.031], [-1.526, 2.483, -10.477], [-4.67, 2.511, -10.438], [-1.543, 0.585, -10.363], [-4.719, 0.623, -10.249], [-7.757, 2.499, -10.309], [-7.767, 0.642, -10.102], [-1.542, 3.076, -8.626], [-4.668, 3.088, -8.587], [-1.547, 4.982, -8.558], [-7.758, 3.095, -8.504], [-4.671, 4.986, -8.487], [-7.769, 4.98, -8.392], [-3.096, 0.597, -7.64], [-3.099, 2.5, -7.686], [-0.033, 0.599, -7.59], [-0.016, 2.496, -7.645], [-6.198, 0.603, -7.563], [-6.198, 2.496, -7.626], [-6.206, 0.009, -5.799], [-6.208, 3.089, -5.825], [-3.102, 0.016, -5.842], [-3.104, 3.084, -5.862], [-0.011, 0.011, -5.814], [-0.004, 3.087, -5.838], [-7.765, 2.501, -4.931], [-7.765, 0.602, -4.931], [-4.659, 2.501, -4.931], [-4.659, 0.602, -4.931], [-1.553, 2.501, -4.931], [-1.553, 0.602, -4.931], [-4.659, 0.014, -3.138], [-4.659, 3.089, -3.138], [-1.553, 0.014, -3.138], [-1.553, 3.089, -3.138], [-7.765, 0.014, -3.138], [-7.765, 3.089, -3.138], [-6.212, 2.501, -2.242], [-6.212, 0.602, -2.242], [-3.106, 2.501, -2.242], [-3.106, 0.602, -2.242], [0.0, 2.501, -2.242], [0.0, 0.602, -2.242], [-3.106, 0.014, -0.448], [-3.106, 3.089, -0.448], [0.0, 0.014, -0.448], [0.0, 3.089, -0.448], [-6.212, 0.014, -0.448], [-6.212, 3.089, -0.448], [-4.659, 2.501, 0.448], [-4.659, 0.602, 0.448], [-1.553, 2.501, 0.448], [-1.553, 0.602, 0.448], [-7.765, 2.501, 0.448], [-7.765, 0.602, 0.448], [-1.553, 0.014, 2.242], [-1.553, 3.089, 2.242], [-7.765, 0.014, 2.242], [-7.765, 3.089, 2.242], [-4.659, 0.014, 2.242], [-4.659, 3.089, 2.242], [-3.106, 2.501, 3.138], [-3.106, 0.602, 3.138], [0.0, 2.501, 3.138], [0.0, 0.602, 3.138], [-6.212, 2.501, 3.138], [-6.212, 0.602, 3.138], [0.0, 0.014, 4.931], [0.0, 3.089, 4.931], [-6.212, 0.014, 4.931], [-6.212, 3.089, 4.931], [-3.106, 0.014, 4.931], [-3.106, 3.089, 4.931], [-1.553, 2.513, 5.84], [-1.551, 0.615, 5.81], [-7.765, 2.513, 5.842], [-7.762, 0.612, 5.831], [-4.664, 2.512, 5.838], [-4.667, 0.614, 5.814], [-1.552, 5.023, 7.596], [-4.689, 5.024, 7.604], [-7.762, 5.024, 7.633], [-7.773, 3.124, 7.636], [-1.562, 3.123, 7.642], [-4.685, 3.126, 7.632], [-3.124, 0.654, 8.427], [-9.323, 0.649, 8.492], [-3.133, 2.546, 8.538], [-9.32, 2.546, 8.555], [-6.216, 0.653, 8.552], [-6.232, 2.556, 8.566], [-3.13, 5.043, 10.177], [-0.029, 5.041, 10.27], [-3.168, 3.182, 10.348], [-6.189, 5.057, 10.357], [-9.311, 3.171, 10.36], [-6.259, 3.182, 10.362], [-1.595, 0.752, 10.974], [-4.595, 0.716, 11.128], [-1.57, 2.644, 11.23], [-7.807, 0.692, 11.134], [-4.755, 2.613, 11.351], [-7.766, 2.628, 11.439], [-2.059, 0.77, 12.385], [-3.918, 0.717, 12.48], [-7.976, 5.294, 12.499], [-1.352, 2.027, 13.491], [-2.898, 4.504, 13.349], [-2.908, 2.724, 13.362], [-9.138, 2.819, 13.492], [-6.01, 2.762, 13.425], [-4.505, 1.932, 13.634], [-9.115, 4.495, 13.557], [-7.571, 2.069, 13.606], [-6.024, 4.366, 13.933], [-1.317, 0.255, 13.765], [-4.539, 0.247, 13.934], [-7.436, 0.419, 13.937], [-2.374, 1.999, 15.003], [-8.565, 3.611, 15.044], [-6.801, 2.967, 15.033], [-2.475, 0.241, 15.068], [-3.948, 1.19, 15.231], [-7.09, 4.596, 15.324], [-4.414, 3.65, 15.936], [-9.12, 1.154, 15.735], [-6.394, 2.133, 16.512], [-1.879, 4.475, 16.492], [-6.633, 0.453, 16.703], [-1.876, 2.766, 16.477], [-4.929, 1.178, 16.652], [-0.289, 3.636, 16.514], [-7.49, 1.921, 17.861], [-2.839, 4.474, 17.99], [-7.515, 0.235, 18.16], [-2.84, 2.748, 18.022], [-5.935, 2.859, 18.036], [-1.252, 0.312, 17.93], [-5.915, 4.497, 18.055], [-1.268, 1.952, 17.941], [-4.346, 0.277, 18.023], [-9.005, 2.707, 17.911], [-4.362, 1.985, 18.132], [-9.025, 4.403, 18.11], [-6.955, 1.2, 19.493], [-2.287, 3.651, 19.453], [-5.312, 0.399, 19.492], [-0.65, 2.852, 19.397], [-5.43, 2.112, 19.523], [-0.794, 4.564, 19.492], [-2.783, 1.176, 20.196], [-7.445, 3.674, 20.24], [-4.783, 4.609, 20.904], [-0.161, 2.091, 20.849], [-4.892, 2.882, 20.917], [-0.288, 0.383, 20.921], [-3.283, 3.664, 20.913], [-7.967, 1.17, 20.911]]}}], "notes_on_the_results": {"notes": ["the search could add or remove atoms at the chemical potentials given, as if from a reservoir, and the interface energy includes what that gained; had the two crystals been their only source, with pure elements left over, the same cells would give 2.81 J/m², or less if those elements reacted in turn"]}, "run_times": ["structure search with the learned potential PET-MAD (189 atoms): 678 s on 16 vCPUs (Intel Xeon).", "r²SCAN relaxation in our DFT code (189 atoms): 232 s on 16 vCPUs (AMD EPYC).", "r²SCAN single point in our DFT code (189 atoms): 783 s on 16 vCPUs (AMD EPYC)."]}